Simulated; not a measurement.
{"formula": "Nb2CrRh", "space_group": "P4/mmm", "property": "plasma frequency and Fermi velocity", "method": {"name": "r²SCAN", "program": "The DFT code and BoltzTraP2 26.3.1", "known_error": "In our tests on 28 metals, its plasma frequencies missed the measured ones by 13% in the median and were mostly too high, most of all in the magnets Fe and FeSn, at 1.7 and 2.6 times the measured."}, "notes": ["BoltzTraP2 interpolated the bands from 726 irreducible k-points. The sums over the Fermi surface are at 300 K, without spin–orbit coupling. The plasma frequency is Drude's, unscreened. All electrons are taken to have one mean free path λ, which isn't calculated. Correlations that make electrons heavier are left out.", "The remaining notes are on the crystal's structure and ground state.", "r²SCAN puts the magnetic metals Cr, Fe and Co too low in energy beside many of their compounds, so one that has been made can seem unstable, most of all where that element is among its competing phases."], "structure": {"cell": {"a": 3.112, "c": 6.307}, "sites": [["Nb", "2g", 0, 0, 0.2341], ["Cr", "1c", 0.5, 0.5, 0], ["Rh", "1d", 0.5, 0.5, 0.5]], "relaxed_in": "r²SCAN", "starting_structure": "a calculated one from the Alexandria database"}, "values": {"plasma_frequency_eV": 4.81, "rms_fermi_velocity_1e5_m_per_s": 4.27, "resistivity_times_mean_free_path_1e-16_ohm_m2": 9.58, "lowest_plasma_frequency_eV": 4.31, "highest_plasma_frequency_eV": 5.04, "resistivity_times_mean_free_path_along_best_axis_1e-16_ohm_m2": 8.72, "resistivity_times_mean_free_path_along_worst_axis_1e-16_ohm_m2": 11.9}, "ground_state": {"method": "r²SCAN", "program": "dft", "energy_above_hull_meV_per_atom": 122, "magnetic_order": "none"}, "notes_on_the_results": {"notes": ["The plasma frequency is 5.04 eV in the ab plane and 4.31 along c, with a root mean square of 4.81. On their own k-mesh, these sums have 0.74 states per eV and atom at the Fermi level.", "The resistivity times λ is 8.72 × 10⁻¹⁶ Ω m² in the ab plane and 11.9 along c, with a harmonic mean of 9.58."]}, "run_times": {"this_property": ["r²SCAN single point with band energies, 5 runs (4 atoms, 810 k-points): from 9 s (bands at 126 k-points) to 15 s (bands at 320 k-points) on 4 vCPUs (Intel Xeon), summing to 63 s.", "BoltzTraP2, band interpolation and Boltzmann transport, 3 runs (4 atoms, 5 bands): from 6 s (126 irreducible k-points) to 8 s (726 irreducible k-points) on 4 vCPUs (AMD EPYC), summing to 20 s.", "Together these used 5.5 vCPU-minutes."]}}